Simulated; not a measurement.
{"formula": "LaFe2Al5", "space_group": "Immm", "property": "orbital make-up of the electronic states", "method": {"name": "r²SCAN, with Löwdin's projections of the states", "program": "our DFT code", "known_error": "In our tests on 61 crystals, our DFT code and VASP agreed within 0.05 eV on a centre and 1 point on a share nine times in ten, but another choice of orbitals often changes a share by 10 to 60% of itself, and typically moves a centre by 0.1 eV, or by 0.3 for an early metal's d and 0.7 for a metal's p."}, "notes": ["Our DFT code projects the states on free atoms' orbitals, made orthogonal by Löwdin's method, and our own script averages over energy, so counts and shares are approximate.", "A shell's centre is the mean energy of the middle 80% of its filled states, over all its element's atoms, and its marks are the means around their 10% and 90% points. Its count includes its share of the bonds, so a formally empty shell has one too.", "Energies are from the Fermi level, and states are counted down to −12 eV, or −17 for La 5d and Al 3p. A shell may have gaps between its marks, so its centre is a mean and needn't be a level. Weight in a distant band can pull a mark far out, and the centre too.", "Densities of states are of both spins, and are converged to about 5%, except beside narrow peaks and in dips. Those at the Fermi level are averaged over about 0.1 eV, so beside a steep edge they take in its tail.", "The rest of the states lies in shells that aren't named, such as most elements' outer s, or in no orbital, as between the atoms. Most metals' empty p shells aren't projected on, so their neighbours' counts and shares take in part of that weight.", "The d shell of La is wide enough to take in part of the neighbours' states, so its weight in the filled states and at the Fermi level can be too high.", "The f shell of La is empty in the free atom, so its count is mixed in from other states, and its weight in the filled states and at the Fermi level depends much on the projection.", "The remaining notes are on the crystal's structure and ground state.", "r²SCAN puts the magnetic metals Cr, Fe and Co too low in energy beside many of their compounds, so one that has been made can seem unstable, most of all where that element is among its competing phases.", "r²SCAN can give a metal moments that are too large, or that the real one lacks, and can choose the wrong order."], "values": {"filled_shells": {"La 5d": {"electrons_per_atom": 2.3, "centre_eV": -2.14, "lower_mark_eV": -5.7, "upper_mark_eV": -0.5}, "La 4f": {"electrons_per_atom": 0.2, "centre_eV": -1.36, "lower_mark_eV": -3.9, "upper_mark_eV": -0.2}, "Fe 3d": {"electrons_per_atom": 6.9, "centre_eV": -2.2, "lower_mark_eV": -3.8, "upper_mark_eV": -0.6}, "Al 3p": {"electrons_per_atom": 2.2, "centre_eV": -3.33, "lower_mark_eV": -7.5, "upper_mark_eV": -0.8}}, "states_at_the_fermi_level_per_eV_per_atom": 0.42, "mean_states_per_eV_per_atom_in_ranges_from_the_fermi_level": {"−1.5 to 0 eV": 0.74, "−0.3 to 0 eV": 0.48, "0 to 0.3 eV": 0.47, "0 to 1.5 eV": 0.51}, "shares_at_the_fermi_level_percent": {"Fe 3d": 49, "Al 3p": 28, "La 5d": 10, "La 4f": 2, "the rest": 10}, "states_at_the_fermi_level_per_eV_per_atom_of_its_element": {"La 5d": 0.35, "La 4f": 0.07, "Fe 3d": 0.83, "Al 3p": 0.19}}, "structure": {"cell": {"a": 3.964, "b": 7.291, "c": 9.743}, "sites": [["La", "2a", 0, 0, 0], ["Fe", "4j", 0.5, 0, 0.2583], ["Al", "2d", 0.5, 0, 0.5], ["Al", "8l", 0, 0.1869, 0.3404]], "relaxed_in": "r²SCAN", "starting_structure": "a calculated one from the Alexandria database"}, "ground_state": {"method": "r²SCAN", "program": "our DFT code", "energy_above_hull_meV_per_atom": 83, "magnetic_order": "antiferromagnetic"}, "notes_on_the_results": {"notes": ["Within 1.5 eV of the Fermi level the density of states, per eV and atom and averaged over about 0.1 eV, is highest (0.98) at the lower end of that range. Within 1.5 eV of the Fermi level it is lowest (0.34) at the upper end of that range."]}, "run_times": {"this_property": ["Our DFT code, r²SCAN single point with density of states (16 atoms, 180 k-points, 1,071-point k-mesh for the density of states, spin-polarised): 43 s on 16 vCPUs (AMD EPYC)."]}}